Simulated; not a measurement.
{"stack_from_the_bottom_up": "Ag(111) | Ir(111)", "subject": "The electrical resistance and the adhesion of a clean, sharp join of two conductors, as at the floor of a via in a chip's wiring.", "series": ["Sharp joins with Ag(111) (what changes is the other conductor, and with it the match of the lattices)", "Sharp joins with Ir(111) (what changes is the other conductor, and with it the match of the lattices)"], "method": {"structure": "Plane-wave PAW r²SCAN in our DFT code, at 0 K, with a smooth cutoff centred on 570 eV and no spin–orbit coupling. The slab has 126 atoms and 85 Å², with vacuum beyond it and a dipole correction. Its crystals share one plane lattice, at which each bulk was relaxed along the normal. Each lead's outer planes keep that bulk's spacing, and the upper ones move as one block. The rest was relaxed with 12 k-points in the plane and 0.2 eV of Gaussian smearing, without spin.", "search": "The learned potentials PET-MAD-XS and PET-MAD proposed forms, in 360 relaxations and short anneals. Those varied each crystal's translation and twin, and the number of each lead's atoms at its face (by whole formula units), which come from or go to its bulk. 2 of 2 independent searches ended within 0.01 J/m² of PET-MAD's lowest. r²SCAN relaxed 7 forms, and the lowest that kept both leads' crystals whole is given, whose start PET-MAD had put 0.02 J/m² over its own. The faces, their terminations and orientation, and the repeat were chosen, and not searched. The interfaces were kept sharp, so mixing and reaction weren't tried.", "resistance": "Landauer transmission at zero bias between two semi-infinite perfect crystals, from plane-wave PAW DFT in our DFT code, in r²SCAN, PBEsol, LAK (the meta-GGA of Lebeda, Aschebrock and Kümmel) and PBEsol+SOC (with spin–orbit coupling), all on one structure. The junction's potential comes from a slab of 239 atoms, with about 15 Å or more of each crystal, k-points that span 38 Å or more, a Gaussian smearing of 0.1 eV and no search for lower electronic states. Each crystal's potential comes from a bulk run of its own. The plane waves fade out smoothly around 570 eV in r²SCAN, 330 eV in PBEsol, 570 eV in LAK and 330 eV in PBEsol+SOC. The conductance per area, G, is averaged over the electrons' energies at 300 K, with the atoms at rest, and is summed over 74 inequivalent k-points in r²SCAN, on a fixed mesh of 12×12. With G₁ and G₂ the perfect crystals' ballistic conductances, the specific resistance is 1/G − (1/G₁ + 1/G₂)/2, a formula that takes the arriving electrons' directions to be randomised. 1 fΩ m² is 10⁻¹⁵ Ω m².", "adhesion": "The work of adhesion parts two materials. A bare lead is left with a perfect, pure face, for which any atoms come from or go to its bulk. Each half keeps the stack's plane lattice, and was shaken and relaxed by r²SCAN, with no search for reconstructions. The energies are single points with 22 k-points and 0.15 eV of smearing, extrapolated to none, each with a search for lower electronic states, which tries other magnetic orders in r²SCAN only. PBEsol and RPBE use r²SCAN's structures, scaled evenly to their own mean volume of the two leads."}, "checks_and_errors": {"resistance": "This method missed its lab check. On sharp joins of 27 pairs of elemental metals, the main method differed from the resistances measured in cold, mostly sputtered multilayers by a factor of 1.8 on average, with 16 too high, and several off by over threefold. A magnet counted by a quarter of the sum of its two spins' resistances. Without the 4 pairs that mix most in those samples the mean factor was 1.6. Where two pairs' measurements differ by over 75%, it ordered them rightly 83% of the time. Through a layer of h-BN it was many orders of magnitude under the one measurement, whose transferred sheet may not have been in clean contact. We found no usable measurement for a conducting liner, a residue or a compound's join. As a second code, SIESTA with TBtrans repeated 88 of our smaller junctions in PBEsol, on the same structures and by the same formula. Of those, 53 had a liner or residue, and 81 were drawn at random. It gave no result on 2 more. It hadn't finished 2 more. Our DFT code's whole resistance differed from SIESTA's by a median 1.9%, and by at most 17%.", "adhesion": "Works of adhesion missed our lab check, on 12 similar pairs, nearly all with Cu. Clean cells at 0 K differed from the measurements, most of which were made hot, by 99% of their size on average (10 too high).", "our_tests_of_these_stacks": "In 12 stacks, longer leads with refined k-points moved the resistance by under 4%, but by 9% through graphene. In eight, denser k-points moved the work by under 1%. Relaxing 4 Å more of each lead moved the work by up to 3%, and the resistance by up to 4% in six joins and by 5, 9 and 21% through three crystalline films. In 12 joins drawn at random, a search of twice the effort from another seed found a form over 0.01 J/m² lower once, by 0.02 J/m². Another orientation can change both values far more.", "limits": "A real join is often rough, mixed or contaminated. A small repeat has no widely spaced misfit dislocations, and fixes the crystals' orientation and strain."}, "layers_in_r²SCAN": {"lower Ag": {"crystal": "fcc", "surface_cells": 12, "principal_strains_in_the_plane_percent": [-1.3, -1.3], "strain_along_the_normal_percent": 1.2}, "upper Ir": {"crystal": "fcc", "surface_cells": 13, "principal_strains_in_the_plane_percent": [1.3, 1.3], "strain_along_the_normal_percent": -0.7, "least_angle_between_its_closest_rows_and_those_of_the_crystal_below_deg": 16}, "atoms_added_to_the_lower_and_the_upper_lead's_perfect_face": [1, 0]}, "resistance": {"by_method": {"r²SCAN": {"specific_resistance_fOhm_m2": 0.712, "conductance_per_fOhm_m2": 0.6395, "perfect_crystal's_ballistic_conductance_per_fOhm_m2": {"lower Ag": 0.86, "upper Ir": 1.85}, "percent_of_channels_reflected": {"lower Ag": 25.7, "upper Ir": 65.4}, "percent_that_must_reflect_for_want_of_a_channel_at_the_same_wavevector_of_this_cell": {"lower Ag": 0.0, "upper Ir": 54.0}, "change_in_the_resistance_on_every_other_k_point_percent": 0.3}, "PBEsol": {"specific_resistance_fOhm_m2": 0.705, "conductance_per_fOhm_m2": 0.6425, "perfect_crystal's_ballistic_conductance_per_fOhm_m2": {"lower Ag": 0.855, "upper Ir": 1.87}, "percent_of_channels_reflected": {"lower Ag": 24.8, "upper Ir": 65.7}, "percent_that_must_reflect_for_want_of_a_channel_at_the_same_wavevector_of_this_cell": {"lower Ag": 0.0, "upper Ir": 54.0}, "change_in_the_resistance_on_every_other_k_point_percent": -1.0}, "LAK": {"specific_resistance_fOhm_m2": 0.739, "conductance_per_fOhm_m2": 0.6277, "perfect_crystal's_ballistic_conductance_per_fOhm_m2": {"lower Ag": 0.864, "upper Ir": 1.82}, "percent_of_channels_reflected": {"lower Ag": 27.3, "upper Ir": 65.5}, "percent_that_must_reflect_for_want_of_a_channel_at_the_same_wavevector_of_this_cell": {"lower Ag": 0.0, "upper Ir": 53.0}, "change_in_the_resistance_on_every_other_k_point_percent": 0.8}, "PBEsol+SOC": {"specific_resistance_fOhm_m2": 0.707, "conductance_per_fOhm_m2": 0.6352, "perfect_crystal's_ballistic_conductance_per_fOhm_m2": {"lower Ag": 0.854, "upper Ir": 1.77}, "percent_of_channels_reflected": {"lower Ag": 25.6, "upper Ir": 64.1}, "percent_that_must_reflect_for_want_of_a_channel_at_the_same_wavevector_of_this_cell": {"lower Ag": 0.0, "upper Ir": 52.0}, "change_in_the_resistance_on_every_other_k_point_percent": -1.1}}, "range_across_methods_as_percent_of_their_mean": 4.8, "what_it_adds_to_a_via_of_10_by_10_nm_in_r²SCAN_ohm": 7.12, "specific_resistance_if_the_join_scattered_every_electron_at_random_from_r²SCAN's_leads_fOhm_m2": 0.851}, "adhesion": {"lower Ag | upper Ir": {"work_of_adhesion_J_m2": {"r²SCAN": 2.44, "PBEsol": 2.65, "RPBE": 1.74}, "work_functions_of_the_parted_faces_in_r²SCAN_eV": {"lower half": 4.46, "upper half": 5.53}}}, "other_low_forms": [{"r²SCAN_energy_over_the_given_form_J_m2": 0.009, "atoms_added_to_the_lower_and_the_upper_lead's_perfect_face": [0, 0], "r²SCAN_specific_resistance_fOhm_m2": 0.754}], "with_copper_for_comparison": {"Ag(111) | Cu(111)": {"specific_resistance_fOhm_m2": {"r²SCAN": 0.248, "PBEsol": 0.238, "LAK": 0.262}, "work_of_adhesion_J_m2": {"r²SCAN": 2.04, "PBEsol": 2.21, "RPBE": 1.32}}, "Cu(111) | Ir(111)": {"specific_resistance_fOhm_m2": {"r²SCAN": 0.486, "PBEsol": 0.488, "LAK": 0.503, "PBEsol+SOC": 0.496}, "work_of_adhesion_J_m2": {"r²SCAN": 3.39, "PBEsol": 3.57, "RPBE": 2.62}}}, "bonds_and_charges_in_r²SCAN": {"lower Ag | upper Ir": {"spacing_of_the_two_first_layers_A": 2.41, "their_ranges_of_heights_A": [0.11, 0.02], "pairs_of_the_two_materials": {"Ag-Ir": {"shortest_A": 2.84, "within_3.43_A": {"per_nm2": 45.7, "mean_A": 2.89}}}, "atoms_at_the_interface": {"lower Ag": {"Ag": {"atoms": 13, "mean_bader_charge_e": 0.06}}, "upper Ir": {"Ir": {"atoms": 13, "mean_bader_charge_e": -0.1}}}}, "the leads' deeper relaxed planes": {"lower Ag": {"Ag": {"atoms": 24, "mean_bader_charge_e": 0.01}}, "upper Ir": {"Ir": {"atoms": 26, "mean_bader_charge_e": 0.02}}}, "net_bader_charge_e_per_nm2": {"lower Ag": 1.0, "upper Ir": -1.0}}, "structure": {"about": "The relaxed slab. Its first 24 atoms and its next 26 are perfect crystal, which the lower and the upper lead continue.", "cell_A": [[9.929, 0.0, 0.0], [-4.9645, 8.5988, 0.0], [0.0, 0.0, 35.0]], "atoms_A": [["Ag", -3.31, 5.733, 8.899], ["Ag", 1.655, 0.0, 8.899], ["Ag", 1.655, 2.866, 8.899], ["Ag", 1.655, 5.733, 8.899], ["Ag", 6.619, 0.0, 8.899], ["Ag", 6.619, 2.866, 8.899], ["Ag", -0.827, 4.299, 8.899], ["Ag", -0.827, 7.166, 8.899], ["Ag", 4.137, 1.433, 8.899], ["Ag", 4.137, 4.299, 8.899], ["Ag", 4.137, 7.166, 8.899], ["Ag", -0.827, 1.433, 8.899], ["Ag", -4.137, 7.166, 6.5], ["Ag", 0.827, 1.433, 6.5], ["Ag", 0.827, 4.299, 6.5], ["Ag", 0.827, 7.166, 6.5], ["Ag", 5.792, 1.433, 6.5], ["Ag", 5.792, 4.299, 6.5], ["Ag", -1.655, 5.733, 6.5], ["Ag", 3.31, 0.0, 6.5], ["Ag", 3.31, 2.866, 6.5], ["Ag", 3.31, 5.733, 6.5], ["Ag", 8.274, 0.0, 6.5], ["Ag", -1.655, 2.866, 6.5], ["Ir", 5.318, 5.429, 25.198], ["Ir", 2.645, 6.09, 25.198], ["Ir", -0.028, 6.752, 25.198], ["Ir", -2.702, 7.413, 25.198], ["Ir", 4.554, 8.075, 25.198], ["Ir", 6.846, 0.137, 25.198], ["Ir", 4.172, 0.799, 25.198], ["Ir", 1.499, 1.46, 25.198], ["Ir", -1.174, 2.122, 25.198], ["Ir", 6.082, 2.783, 25.198], ["Ir", 3.409, 3.444, 25.198], ["Ir", 0.735, 4.106, 25.198], ["Ir", -1.938, 4.767, 25.198], ["Ir", -3.083, 5.87, 27.403], ["Ir", 4.172, 6.531, 27.403], ["Ir", 1.499, 7.193, 27.403], ["Ir", -1.174, 7.854, 27.403], ["Ir", -3.847, 8.515, 27.403], ["Ir", 8.373, 0.578, 27.403], ["Ir", 5.7, 1.24, 27.403], ["Ir", 3.027, 1.901, 27.403], ["Ir", 0.354, 2.562, 27.403], ["Ir", 7.609, 3.224, 27.403], ["Ir", 4.936, 3.885, 27.403], ["Ir", 2.263, 4.547, 27.403], ["Ir", -0.41, 5.208, 27.403], ["Ag", 8.234, 2.87, 13.7], ["Ag", -1.687, 5.685, 13.639], ["Ag", -1.608, 8.556, 13.663], ["Ag", 3.311, 2.892, 13.71], ["Ag", 3.287, 5.808, 13.684], ["Ag", 8.304, 0.069, 13.698], ["Ag", 0.891, 1.451, 13.691], ["Ag", 0.81, 4.288, 13.727], ["Ag", 0.836, 7.148, 13.703], ["Ag", 5.775, 1.429, 13.726], ["Ag", 5.722, 4.326, 13.652], ["Ag", -4.123, 7.201, 13.599], ["Ag", 7.438, 4.296, 11.273], ["Ag", -2.473, 7.167, 11.259], ["Ag", 2.489, 1.438, 11.291], ["Ag", 2.48, 4.304, 11.307], ["Ag", 2.486, 7.181, 11.29], ["Ag", 7.441, 1.442, 11.294], ["Ag", -0.002, 2.875, 11.305], ["Ag", 0.009, 5.732, 11.293], ["Ag", 4.976, 0.0, 11.288], ["Ag", 4.957, 2.861, 11.291], ["Ag", 4.955, 5.738, 11.265], ["Ag", -0.002, 0.022, 11.272], ["Ir", 0.737, 4.109, 18.626], ["Ir", -1.934, 4.769, 18.643], ["Ir", 5.317, 5.425, 18.647], ["Ir", 2.644, 6.088, 18.634], ["Ir", -0.023, 6.757, 18.636], ["Ir", -2.702, 7.418, 18.65], ["Ir", 4.548, 8.076, 18.644], ["Ir", 6.844, 0.14, 18.629], ["Ir", 4.173, 0.802, 18.634], ["Ir", 1.494, 1.466, 18.635], ["Ir", -1.178, 2.126, 18.631], ["Ir", 6.083, 2.78, 18.634], ["Ir", 3.406, 3.441, 18.63], ["Ir", 2.261, 4.545, 20.795], ["Ir", -0.408, 5.209, 20.796], ["Ir", -3.084, 5.869, 20.799], ["Ir", 4.169, 6.53, 20.798], ["Ir", 1.5, 7.193, 20.796], ["Ir", -1.173, 7.855, 20.798], ["Ir", -3.851, 8.519, 20.798], ["Ir", 8.37, 0.581, 20.796], ["Ir", 5.699, 1.239, 20.796], ["Ir", 3.024, 1.901, 20.796], ["Ir", 0.351, 2.566, 20.795], ["Ir", 7.608, 3.224, 20.797], ["Ir", 4.933, 3.881, 20.796], ["Ir", 3.791, 4.986, 23.011], ["Ir", 1.119, 5.649, 23.011], ["Ir", -1.555, 6.31, 23.011], ["Ir", 5.7, 6.972, 23.011], ["Ir", 3.028, 7.633, 23.011], ["Ir", 0.355, 8.294, 23.011], ["Ir", 2.645, 0.357, 23.011], ["Ir", -0.029, 1.019, 23.011], ["Ir", 7.227, 1.68, 23.011], ["Ir", 4.554, 2.34, 23.011], ["Ir", 1.881, 3.002, 23.011], ["Ir", -0.792, 3.665, 23.011], ["Ir", 6.464, 4.325, 23.011], ["Ag", 7.244, 1.674, 16.184], ["Ag", 4.569, 2.344, 16.204], ["Ag", 1.869, 3.001, 16.178], ["Ag", -0.767, 3.691, 16.205], ["Ag", 6.517, 4.328, 16.252], ["Ag", 3.821, 4.947, 16.229], ["Ag", 1.133, 5.66, 16.196], ["Ag", -1.542, 6.356, 16.263], ["Ag", 5.697, 6.953, 16.284], ["Ag", 3.02, 7.592, 16.219], ["Ag", 0.342, 8.323, 16.197], ["Ag", 2.605, 0.382, 16.247], ["Ag", -0.062, 1.0, 16.23]]}, "run_times": ["r²SCAN relaxation of a bulk crystal, in our DFT code (1 atoms): 11 s on 16 vCPUs (Intel Xeon).", "r²SCAN relaxation of a bulk crystal, in our DFT code (1 atoms): 6 s on 8 vCPUs (AMD EPYC).", "r²SCAN relaxation of the bulk crystals on their common plane lattice, in our DFT code (1 atoms): 19 s on 16 vCPUs (Intel Xeon).", "search for the stack's forms with the learned potentials PET-MAD-XS and PET-MAD, 2 runs (125 atoms): 301 to 377 s each on 16 vCPUs (Intel Xeon).", "r²SCAN relaxation of the stack, in our DFT code, 7 runs (123 to 126 atoms): 578 to 2,961 s each on 16 vCPUs (AMD EPYC, Intel Xeon).", "r²SCAN single point of a strained bulk crystal, in our DFT code (1 atoms): 18 s on 16 vCPUs (AMD EPYC).", "r²SCAN single point, in our DFT code, 2 runs (125 to 126 atoms): 1,553 to 4,667 s each on 32 vCPUs (AMD EPYC, AMD EPYC 9755).", "r²SCAN relaxation of one of the parted halves, in our DFT code, 2 runs (60 to 65 atoms): 110 to 234 s each on 16 vCPUs (Intel Xeon).", "r²SCAN single point, in our DFT code, in which at least one calculation stopped for want of memory: 1,690 s on 16 vCPUs (AMD EPYC 9755).", "r²SCAN single point, in our DFT code (60 atoms): 33 s on one H100.", "PBEsol relaxation of a bulk crystal, in our DFT code (1 atoms): 5 s on 16 vCPUs (AMD EPYC 9R45).", "PBEsol relaxation of a bulk crystal, in our DFT code (1 atoms): 5 s on 8 vCPUs (AMD EPYC).", "PBEsol single point, in our DFT code, in which at least one calculation stopped for want of memory: 632 s on 16 vCPUs (Intel Xeon).", "PBEsol single point, in our DFT code, 2 runs (60 to 126 atoms): 20 to 45 s each on one H100.", "RPBE relaxation of a bulk crystal, in our DFT code (1 atoms): 9 s on 16 vCPUs (Intel Xeon).", "RPBE relaxation of a bulk crystal, in our DFT code (1 atoms): 5 s on 8 vCPUs (AMD EPYC).", "RPBE single point, in our DFT code, 2 runs (60 to 65 atoms): 573 to 1,037 s each on 16 vCPUs (AMD EPYC, AMD EPYC 9R45).", "r²SCAN single point, in our DFT code (65 atoms): 1,753 s on 16 vCPUs (AMD EPYC).", "PBEsol single point, in our DFT code (65 atoms): 584 s on 16 vCPUs (AMD EPYC).", "RPBE single point, in our DFT code (126 atoms): 47 s on one H100.", "PBEsol single point of a strained bulk crystal, in our DFT code (1 atoms): 24 s on 16 vCPUs (Intel Xeon).", "RPBE single point of a strained bulk crystal, in our DFT code (1 atoms): 12 s on 16 vCPUs (AMD EPYC 9R45).", "r²SCAN transmission in our DFT code, 2 runs (238 to 239 atoms): 178 to 186 s each on one H100.", "PBEsol transmission in our DFT code (239 atoms): 112 s on one H100.", "LAK transmission in our DFT code (239 atoms): 182 s on one H100.", "PBEsol+SOC transmission in our DFT code (239 atoms): 683 s on one H100."]}